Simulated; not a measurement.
{"formula": "La4Ti3O12", "space_group": "R-3", "property": "core-level shift in X-ray photoemission", "of": {"line": "O 1s", "reference": "IrO₂, in space group 136"}, "method": {"name": "r²SCAN without spin–orbit coupling, with a core electron taken out of one atom in a supercell of 76 atoms, and the valence electrons relaxed (ΔSCF). Our own script subtracts the reference crystal's result", "program": "VASP 6.6.1, with our DFT code and pydefect 0.10.1 for a charged supercell's images", "known_error": "In our tests on 16 lines of oxides with a gap, 11 shifts were 0.4 to 1.5 eV above the measured ones, by 1.1 on average, and the others, which were Ti's and those of the narrow-gap Bi₂O₂Se, were up to 0.8 below them."}, "notes": ["The hole leaves the supercell charged. The screening part includes a correction of +0.39 eV for its periodic images, with the electrons' permittivity of 5.0 to 5.7 that our DFT code gives in r²SCAN.", "Counted from the valence band's top, as the known error's measurements of such crystals are too, a shift tells as much of that top as of the atom's charge. Counted from the Fermi level, as most spectra are, the line would lie higher by up to that top's real distance from the conduction band. The top is r²SCAN's, whose error differs between kinds of state, so a small shift between two crystals with unlike tops may be the functional's.", "The sites of O are numbered as the structure lists them, and a value without a site is the mean over its atoms.", "A positive shift is a higher binding energy than the reference's. The initial-state part is from the level's depth in the ground state, and the screening part is positive where the hole is screened less well than in the reference. Satellites, vibrations and surfaces are left out.", "The level's depth is from the crystal's own cell, and the screening part from two runs of the supercell with the same settings, with the hole and without. There the hole's atom is a species of its own, and the others may have softer PAW files.", "The reference was calculated at its measured structure.", "The remaining notes are on the crystal's structure and ground state.", "In a wide-gap oxide of Ti, V, Nb, Ta, Mo or W, the gap in r²SCAN is typically 0 to 15% below the measured edge of absorption, by our tests."], "structure": {"cell": {"a": 5.562, "c": 26.213}, "sites": [["La", "6c", 0, 0, 0.134], ["La", "6c", 0, 0, 0.2877], ["Ti", "3a", 0, 0, 0], ["Ti", "6c", 0, 0, 0.4245], ["O", "18f", -0.001, 0.4408, 0.2921], ["O", "18f", 0.0057, 0.5698, 0.8778]], "relaxed_in": "r²SCAN", "starting_structure": "a measured one from the Crystallography Open Database"}, "values": {"binding_energy_from_the_valence_band_top_eV": 527.47, "binding_energy_shift_eV": -2.53, "initial_state_part_eV": -3.66, "screening_part_eV": 1.12, "binding_energy_from_the_valence_band_top_by_site_eV": {"O1": 527.53, "O2": 527.4}, "binding_energy_shift_by_site_eV": {"O1": -2.47, "O2": -2.6}, "initial_state_part_by_site_eV": {"O1": -3.58, "O2": -3.73}, "screening_part_by_site_eV": {"O1": 1.12, "O2": 1.12}, "counted_from": "the valence band's top", "reference_counted_from": "the Fermi level"}, "ground_state": {"method": "r²SCAN", "program": "our DFT code", "energy_above_hull_meV_per_atom": 9, "magnetic_order": "none"}, "run_times": {"this_property": ["Our DFT code, r²SCAN DFPT permittivity and Born charges with their ground state (19 atoms, 49 k-points, 49-point k-mesh for the density and further k-points of its own for the field's response): 10 s on 16 vCPUs (AMD EPYC).", "pydefect, image-charge correction: 1 s on 4 vCPUs (AMD EPYC).", "Its runs, timed or not, include those on its reference."]}}